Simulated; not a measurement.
{"formula": "CsLiAmO3", "space_group": "Cmcm", "property": "magnetic ground state among collinear orders", "method": {"name": "r²SCAN", "program": "dft", "known_error": "On compounds of Ce, Yb and the actinides in our tests, it told rightly whether a magnet has a net moment or is an antiferromagnet in 29 of 41, and gave moments to 30 of 43 that have no magnetic order."}, "notes": ["The moments are spins alone, and a site's is that within a sphere whose radius is about 0.4 of its atom's shortest bond.", "A label such as O1 counts that element's sites, in the structure's order.", "The values with spin–orbit coupling rest on a further run, with no atom moved and the spins started along c. All the others leave it out.", "The polarisation is averaged over about 0.1 eV.", "Nearly all the compounds of Am from which the hull is built are copies of like elements' compounds, so a missing competing phase is likelier than usual.", "A partly filled 5f shell has several states in r²SCAN, and a calculation can end in one that is up to 0.1 eV per atom above the lowest, with another gap and another ranking of the magnetic orders. In our tests against measurement, r²SCAN bound trivalent americium too weakly, by about 0.8 eV for each Am atom, and tetravalent by 0.4. So it can make americium divalent where it really isn't.", "The moments on americium are the spins alone, without the orbital moment, which opposes the spin and is usually as large or larger. The real moments on americium, and their order, may be quite different, or they may vanish.", "r²SCAN can give a metal moments that are too large, or that the real one lacks, and can choose the wrong order."], "caution": "Some of these results are doubtful; see the notes after them.", "structure": {"cell": {"a": 3.553, "b": 12.985, "c": 8.91}, "sites": [["Cs", "4c", 0, 0.2661, 0.25], ["Li", "4c", 0, 0.5426, 0.25], ["Am", "4a", 0, 0, 0], ["O", "4c", 0, 0.9718, 0.25], ["O", "8f", 0, 0.4006, 0.5509]], "relaxed_in": "r²SCAN", "starting_structure": "a guess, made by putting other elements into another crystal's structure, with its cell estimated from like compounds, by learned potentials and a fit to DFT's volumes"}, "values": {"magnetic_order": "ferromagnetic", "kind_of_order_is_decided_in_this_method": false, "net_moment_μB_per_formula_unit": 5.0, "magnetisation_T": 0.57, "site_moments_μB": {"Am": 4.77, "O1": -0.12, "O2": -0.13}, "spin_polarisation_at_fermi_level_percent": 100, "whole_band_gap_of_the_insulating_spin_eV": 4.52, "with_spin_orbit": {"sizes_of_spin_moments_μB": {"Am": 4.55}, "net_spin_moment_μB_per_formula_unit": 4.84}, "without_it_on_the_same_k_points": {"sizes_of_spin_moments_μB": {"Am": 4.76}, "net_spin_moment_μB_per_formula_unit": 5.0}, "list_of_orders": [{"order": "parallel spins", "energy_meV_per_magnetic_atom": 0}, {"order": "spins opposed in none of the Am–Am pairs at 3.55 Å, none at 4.45 Å and all at 6.73 Å", "energy_meV_per_magnetic_atom": 0.3}, {"order": "spins opposed in none of the Am–Am pairs at 3.55 Å, half at 4.45 Å and none at 6.73 Å", "energy_meV_per_magnetic_atom": 18.9}, {"order": "spins opposed in none of the Am–Am pairs at 3.55 Å, half at 4.45 Å and all at 6.73 Å", "energy_meV_per_magnetic_atom": 19.1}, {"order": "spins opposed in all of the Am–Am pairs at 3.55 Å, all at 4.45 Å and half at 6.73 Å", "energy_meV_per_magnetic_atom": 44}]}, "ground_state": {"method": "r²SCAN", "program": "dft", "energy_above_hull_meV_per_atom": 0}, "notes_on_the_results": {"notes": ["By their coarse meshes of k-points, the list's energies can be several meV off.", "The magnetic order is undecided, since the lowest states are too close to rank with confidence. One of them has opposed spins and no net moment, and the values are for another. The pairs that O bridges at over 140° are Am–O–Am at 4.45 Å (161°).", "This is the lowest state found from ten collinear starts. The list's distances and energies, per Am, are from rougher runs with fewer k-points, on the structure relaxed from parallel spins. With the full k-points, and relaxed only where that promised a gain, the best other state lies 0.3 meV per Am higher. The list leaves out further states, from +33 up.", "It is a half-metal, with its gap in the minority spin. r²SCAN puts the filled 5f levels of americium too high and the empty ones too low, which can close a gap, and then makes its magnetic order and spin polarisation unreliable. Such salts are usually insulators, so the real crystal may well have a gap."]}}